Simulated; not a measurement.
{"title": "Infrared bands before and after a step. First ligand exchange, on amorphous InGaZnO₄ with 6.9 OH per nm²: SiMe₃(NMe₂) binds at O–H and loses NMe₂ as HNMe₂", "sort": "first ligand exchange", "process": "Steps of this sort occur in an inhibitor's adsorption for area-selective deposition. These molecules and this surface are one of many combinations that were calculated for comparison, and need not be a working process.", "equation": "O–H* + SiMe₃(NMe₂) → O–SiMe₃* + HNMe₂", "notation": "A star marks what is bound to the surface. Me is methyl and NMe₂ is dimethylamido.", "surface": "amorphous InGaZnO₄ with 6.9 OH per nm²", "molecules": ["SiMe₃(NMe₂), (dimethylamino)trimethylsilane (DMATMS)", "HNMe₂, dimethylamine"], "series": [{"series": "on several surfaces: SiMe₃(NMe₂) binds at X–H and loses NMe₂ as HNMe₂", "what_changes": "the surface", "here": "amorphous InGaZnO₄ with 6.9 OH per nm²"}], "method": {"structures": "The slab was cut from a glass that the learned potential PET-MAD-S 1.6 quenched from the melt, and that r²SCAN+rVV10 relaxed to zero stress. Its lower part is held, and carries three split water molecules. That potential placed the water, and annealed the slab, and r²SCAN+rVV10 then chose among several forms. This is one patch of 1.2 nm² of one glass, whose sites differ from each other and from other patches'. A learned potential (or in a few steps a rule) proposed the step's product, and r²SCAN+rVV10 in our DFT code relaxed it and the surface before the step. Lower forms may exist. The periodic cell is 10.83 by 10.76 Å at 88°, with about 10 Å of vacuum along z. For this record each method relaxed all but the 49 held atoms again, in that same cell, by our quasi-Newton optimiser on VASP's forces, to 0.015 eV/Å unless a doubt says otherwise.", "dft": "Plane-wave PAW DFT in VASP 6.6.1, with a cutoff of 520 eV, the Γ point alone, Gaussian smearing of 0.01 eV, a dipole correction, and no spin unless a note says so. A value is r²SCAN+rVV10's unless it names another method.", "vibrations": "Each method's force constants are from central differences of its forces, at ±0.03 Å, or ±0.015 Å for an H on C, N, O, F or another H. Only the atoms whose positions are listed move: the added and the reacting groups, some other groups whose bond to H the step stretches, shortens or turns, and some of the atoms that hold them. The others are held in place, and atoms that a translation of the slab relates share their constants.", "bands": "A band gathers nearby modes with one assignment, and gives their summed intensity and their mean wavenumber, weighted by the intensities of r²SCAN+rVV10's modes. Another method's modes, and those with every moving H replaced by D, are matched by overlap, and left out where that is poor. Modes under 300 cm⁻¹ aren't given, nor the slab's own, nor most that are dark because like groups move out of phase. A band's coupling is the kinetic energy that the held neighbours would have as free masses, as a share of its own. It's stated from 4%, where the band is less sure, and the band is left out from 8%, or from 30% for a ligand's own motion. Some that are given still lie among the slab's own phonons, and would mix with them.", "assignments": "Our code makes the assignments, by each bond's share of the potential energy and the bends' kinetic energies. Shares are rough for bends, and for bonds in a ring or a bridge, so a name with a share under half is unsure too. “On” lists a group's bonded neighbours, and a dash says nothing of a bond's order. Symmetric and antisymmetric compare a bridge's bonds to like atoms, and otherwise the like bonds of the atom that is named first. A group is called hydrogen-bonded if its H points towards a C, N, O or F within 2.2 Å, and weakly so within 2.6 Å. Those limits are 2.3 and 2.9 Å for a heavier chalcogen or halogen, and 1.8 and 2.05 Å for a hydride. A force constant is the Cartesian one between the bond's two atoms, along the bond, and not a valence one.", "intensities": "An intensity is the usual double-harmonic one, per mole of cells, for only the named directions of the field. The normal one is from the slope of the whole cell's dipole, so it includes the slab's screening, and is that for a field in the vacuum. That slope is found from the forces in fields of ±0.1 V/Å in PBEsol, and otherwise from the displacements. The in-plane one sums both directions, from PBEsol's Born charges by perturbation theory, with no dipole correction. These are rough on so few k-points, and what their sum misses zero by is taken off the slab's own heavy atoms. ", "anharmonicity": "“With anharmonicity” is an estimate for stretches of H, which takes each bond as a Morse oscillator whose exponent is from DFT's forces at ±0.06 Å, with one exponent for all of a carbon's H. It's rough for hydrogen-bonded groups."}, "known_errors": ["Against 27 measured bands of groups on oxides and nitrides, mostly as powders or films, r²SCAN+rVV10's wavenumbers (with anharmonicity for stretches of H, and otherwise harmonic) are a median 1.5% off, or 27 cm⁻¹, with 11 too high. 25 are within 6%, and the worst is 9% off. Of 24 differences of 20 cm⁻¹ or more between like bands, 19 have the right sign, and their median error is 60%. 2 more measured bands couldn't be matched with a calculated one. 1 hadn't finished, and couldn't turn the verdict. That missed our marks, which were a median of 2.5%, nine in ten within 6%, four signs in five, and differences to 50%.", "Intensities weren't checked on surfaces. In 21 measured bands of 8 small gases, r²SCAN+rVV10's are a median 18% off, and lie between 0.7 and 1.6 times the measured ones, which are themselves unsure by 10 to 20%.", "On 10 structures, letting one more shell of atoms move moved the bands above 1200 cm⁻¹ by a median of under 0.1% (at most 0.9%), and moved or split the lower ones by a median 0.7% (at most 7.4%). The former's intensities of over 10 km/mol changed by a median of under 1% (at most 87%).", "On 10 structures, a cutoff of 800 eV with finer grids (or on a metal a finer k-mesh and semicore shells) moved the bands above 1200 cm⁻¹ by a median 0.4% (at most 0.9%), and moved or split the lower ones by a median 0.2% (at most 2.1%). The former's intensities of over 10 km/mol changed by a median 3% (at most 25%).", "Wavenumbers are unscaled, and are for this one structure at rest, with its periodic images moving in phase. Overtones, Fermi resonances, line widths, temperature, other conformers and sites, and coupling to groups that are held are all left out."], "before_the_step": {"moving_atoms": "Ga₂H₂O₂", "modes_given": "7 of 18", "bands": [{"assignment": "O–H stretch of OH on Ga", "at": "O97", "modes": 1, "harmonic_per_cm": {"r²SCAN+rVV10": 3814, "rev-vdW-DF2": 3670, "PBEsol": 3717}, "with_anharmonicity_per_cm": 3628, "harmonic_with_D_per_cm": 2776, "bond_Å": {"r²SCAN+rVV10": 0.961, "rev-vdW-DF2": 0.973, "PBEsol": 0.971}, "force_constant_eV_per_Å2": 50.2}, {"assignment": "O–H stretch of weakly hydrogen-bonded OH on Ga", "at": "O66", "modes": 1, "harmonic_per_cm": {"r²SCAN+rVV10": 3688, "rev-vdW-DF2": 3661, "PBEsol": 3478}, "with_anharmonicity_per_cm": 3491, "harmonic_with_D_per_cm": 2685, "normal_intensity_km_per_mol": {"r²SCAN+rVV10": 1.0, "rev-vdW-DF2": 5.6, "PBEsol": 0.0}, "bond_Å": {"r²SCAN+rVV10": 0.969, "rev-vdW-DF2": 0.974, "PBEsol": 0.985}, "force_constant_eV_per_Å2": 47.1, "hydrogen_bond": "2.21 Å from H to O"}, {"assignment": "bend of OH on Ga", "at": "O66", "modes": 1, "harmonic_per_cm": {"r²SCAN+rVV10": 987, "rev-vdW-DF2": 872, "PBEsol": 1018}, "harmonic_with_D_per_cm": 732}, {"assignment": "bend of OH on Ga", "at": "O97", "modes": 1, "harmonic_per_cm": {"r²SCAN+rVV10": 826, "rev-vdW-DF2": 841, "PBEsol": 812}}, {"assignment": "Ga–O stretch of OH on Ga", "at": "O66", "modes": 1, "harmonic_per_cm": {"r²SCAN+rVV10": 683, "rev-vdW-DF2": 641, "PBEsol": 669}, "harmonic_with_D_per_cm": 668, "bond_Å": {"r²SCAN+rVV10": 1.789, "rev-vdW-DF2": 1.807, "PBEsol": 1.786}, "force_constant_eV_per_Å2": 19.8}, {"assignment": "Ga–O stretch of OH on Ga", "at": "O97", "modes": 1, "harmonic_per_cm": {"r²SCAN+rVV10": 627, "rev-vdW-DF2": 589, "PBEsol": 606}, "bond_Å": {"r²SCAN+rVV10": 1.824, "rev-vdW-DF2": 1.84, "PBEsol": 1.829}, "force_constant_eV_per_Å2": 16.5}, {"assignment": "torsion of OH on Ga", "at": "O66", "modes": 1, "harmonic_per_cm": {"r²SCAN+rVV10": 522, "PBEsol": 578}, "harmonic_with_D_per_cm": 381}], "agreement": "rev-vdW-DF2's wavenumbers lie a mean 4.4% below r²SCAN+rVV10's, and it agrees on the order of 5 of 5 pairs of bands 20 to 200 cm⁻¹ apart. PBEsol's wavenumbers lie a mean 0.2% below r²SCAN+rVV10's, and it agrees on the order of 7 of 7 pairs of bands 20 to 200 cm⁻¹ apart.", "positions_Å": "O66 7.03 6.14 16.31; Ga81 8.45 6.41 15.26; Ga83 7.03 9.19 14.31; O97 6.07 9.06 15.86; H98 5.99 9.90 16.33; H102 6.57 6.99 16.42"}, "after_the_step": {"moving_atoms": "Ga₂SiC₃H₁₀O₂", "modes_given": "32 of 54", "bands": [{"assignment": "O–H stretch of OH on Ga", "at": "O97", "modes": 1, "harmonic_per_cm": {"r²SCAN+rVV10": 3797, "rev-vdW-DF2": 3665, "PBEsol": 3706}, "with_anharmonicity_per_cm": 3611, "harmonic_with_D_per_cm": 2764, "bond_Å": {"r²SCAN+rVV10": 0.963, "rev-vdW-DF2": 0.974, "PBEsol": 0.972}, "force_constant_eV_per_Å2": 49.8}, {"assignment": "antisymmetric C–H stretch of CH₃ on Si", "at": "C107 C111 C115", "modes": 6, "harmonic_per_cm": {"r²SCAN+rVV10": 3089, "rev-vdW-DF2": 3004, "PBEsol": 3030}, "range_per_cm": [3061, 3099], "with_anharmonicity_per_cm": 2962, "harmonic_with_D_per_cm": 2285, "normal_intensity_km_per_mol": {"r²SCAN+rVV10": 12, "rev-vdW-DF2": 13, "PBEsol": 11}, "in_plane_intensity_km_per_mol": {"PBEsol": 40}, "bond_Å": {"r²SCAN+rVV10": 1.095, "rev-vdW-DF2": 1.104, "PBEsol": 1.105}, "force_constant_eV_per_Å2": 29.8}, {"assignment": "symmetric C–H stretch of CH₃ on Si", "at": "C107 C111 C115", "modes": 3, "harmonic_per_cm": {"r²SCAN+rVV10": 2991, "rev-vdW-DF2": 2914, "PBEsol": 2921}, "range_per_cm": [2985, 3009], "by_field_per_cm": {"normal": 3005, "in_plane": 2989}, "with_anharmonicity_per_cm": 2863, "harmonic_with_D_per_cm": 2151, "normal_intensity_km_per_mol": {"r²SCAN+rVV10": 5.2, "rev-vdW-DF2": 5.1, "PBEsol": 4.1}, "in_plane_intensity_km_per_mol": {"PBEsol": 37}, "bond_Å": {"r²SCAN+rVV10": 1.096, "rev-vdW-DF2": 1.104, "PBEsol": 1.105}, "force_constant_eV_per_Å2": 29.7}, {"assignment": "antisymmetric deformation of CH₃ on Si", "at": "C107 C111 C115", "modes": 6, "harmonic_per_cm": {"r²SCAN+rVV10": 1446, "rev-vdW-DF2": 1406, "PBEsol": 1384}, "range_per_cm": [1429, 1462], "harmonic_with_D_per_cm": 1044, "normal_intensity_km_per_mol": {"r²SCAN+rVV10": 4.4, "rev-vdW-DF2": 4.2, "PBEsol": 4.6}, "in_plane_intensity_km_per_mol": {"PBEsol": 31}}, {"assignment": "umbrella of CH₃ on Si", "at": "C107 C111 C115", "modes": 3, "harmonic_per_cm": {"r²SCAN+rVV10": 1256, "rev-vdW-DF2": 1228, "PBEsol": 1199}, "range_per_cm": [1252, 1264], "harmonic_with_D_per_cm": 997, "normal_intensity_km_per_mol": {"r²SCAN+rVV10": 30, "rev-vdW-DF2": 23, "PBEsol": 32}, "in_plane_intensity_km_per_mol": {"PBEsol": 100}}, {"assignment": "Si–O stretch of O on Ga and Si", "at": "O66", "share_percent": 71, "mixed_with": "Ga–O stretch of O on Ga and Si (25%)", "modes": 1, "harmonic_per_cm": {"r²SCAN+rVV10": 1002, "rev-vdW-DF2": 950, "PBEsol": 979}, "bond_Å": {"r²SCAN+rVV10": 1.633, "rev-vdW-DF2": 1.652, "PBEsol": 1.646}, "force_constant_eV_per_Å2": 25.5}, {"assignment": "rock of CH₃ on Si", "at": "C107 C111 C115", "share_percent": 73, "modes": 3, "harmonic_per_cm": {"r²SCAN+rVV10": 848, "rev-vdW-DF2": 827, "PBEsol": 818}, "range_per_cm": [842, 855], "by_field_per_cm": {"normal": 852, "in_plane": 847}, "harmonic_with_D_per_cm": 729, "normal_intensity_km_per_mol": {"r²SCAN+rVV10": 60, "rev-vdW-DF2": 43, "PBEsol": 44}, "in_plane_intensity_km_per_mol": {"PBEsol": 250}}, {"assignment": "bend of OH on Ga", "at": "O97", "share_percent": 59, "mixed_with": "rock of CH₃ on Si (32%)", "modes": 1, "harmonic_per_cm": {"r²SCAN+rVV10": 843, "rev-vdW-DF2": 831, "PBEsol": 834}, "normal_intensity_km_per_mol": {"r²SCAN+rVV10": 1.1, "rev-vdW-DF2": 7.5, "PBEsol": 14}}, {"assignment": "rock of CH₃ on Si", "at": "C107 C111 C115", "share_percent": 63, "mixed_with": "antisymmetric Si–C stretch of CH₃ on Si (26%)", "modes": 2, "harmonic_per_cm": {"r²SCAN+rVV10": 752, "rev-vdW-DF2": 733, "PBEsol": 726}, "harmonic_with_D_per_cm": 614}, {"assignment": "antisymmetric Si–C stretch of CH₃ on Si", "at": "C107 C111 C115", "share_percent": 51, "mixed_with": "rock of CH₃ on Si (45%)", "modes": 2, "harmonic_per_cm": {"r²SCAN+rVV10": 680, "rev-vdW-DF2": 663, "PBEsol": 657}, "range_per_cm": [676, 681], "harmonic_with_D_per_cm": 549, "normal_intensity_km_per_mol": {"r²SCAN+rVV10": 1.1, "rev-vdW-DF2": 1.7, "PBEsol": 0.5}, "in_plane_intensity_km_per_mol": {"PBEsol": 1.4}, "bond_Å": {"r²SCAN+rVV10": 1.868, "rev-vdW-DF2": 1.879, "PBEsol": 1.874}, "force_constant_eV_per_Å2": 14.7}, {"assignment": "rock of CH₃ on Si", "at": "C107 C111 C115", "modes": 1, "harmonic_per_cm": {"r²SCAN+rVV10": 657, "rev-vdW-DF2": 641, "PBEsol": 632}, "harmonic_with_D_per_cm": 494, "in_plane_intensity_km_per_mol": {"PBEsol": 0.2}}, {"assignment": "symmetric Si–C stretch of CH₃ on Si", "at": "C107 C111 C115", "share_percent": 76, "modes": 1, "harmonic_per_cm": {"r²SCAN+rVV10": 632, "rev-vdW-DF2": 612, "PBEsol": 615}, "in_plane_intensity_km_per_mol": {"PBEsol": 0.5}, "bond_Å": {"r²SCAN+rVV10": 1.87, "rev-vdW-DF2": 1.881, "PBEsol": 1.875}, "force_constant_eV_per_Å2": 14.5}, {"assignment": "Ga–O stretch of OH on Ga", "at": "O97", "modes": 1, "harmonic_per_cm": {"r²SCAN+rVV10": 623, "rev-vdW-DF2": 587, "PBEsol": 593}, "bond_Å": {"r²SCAN+rVV10": 1.825, "rev-vdW-DF2": 1.841, "PBEsol": 1.83}, "force_constant_eV_per_Å2": 16.3}, {"assignment": "Ga–O stretch of O on Ga and Si", "at": "O66", "share_percent": 47, "mixed_with": "Si–O stretch of O on Ga and Si (22%); symmetric Si–C stretch of CH₃ on Si (16%)", "modes": 1, "harmonic_per_cm": {"r²SCAN+rVV10": 509, "rev-vdW-DF2": 495, "PBEsol": 478}, "harmonic_with_D_per_cm": 478, "bond_Å": {"r²SCAN+rVV10": 1.778, "rev-vdW-DF2": 1.789, "PBEsol": 1.775}, "force_constant_eV_per_Å2": 19.3}], "strongest_left_out_for_their_coupling": ["torsion of OH on Ga", "torsion of CH₃ on Si"], "agreement": "rev-vdW-DF2's wavenumbers lie a mean 3.0% below r²SCAN+rVV10's, and it agrees on the order of 23 of 23 pairs of bands 20 to 200 cm⁻¹ apart. PBEsol's wavenumbers lie a mean 3.3% below r²SCAN+rVV10's, and it agrees on the order of 23 of 23 pairs of bands 20 to 200 cm⁻¹ apart.", "positions_Å": "O66 7.48 5.67 16.70; Ga81 8.55 6.35 15.45; Ga83 6.93 9.25 14.39; O97 5.65 9.54 15.65; H98 5.55 10.47 15.87; Si106 5.89 5.66 17.06; C107 5.52 6.87 18.42; H108 5.73 7.89 18.09; H109 4.47 6.83 18.72; H110 6.12 6.67 19.31; C111 4.89 6.17 15.56; H112 3.81 6.03 15.68; H113 5.20 5.68 14.62; H114 5.04 7.24 15.41; C115 5.48 3.92 17.62; H116 5.71 3.18 16.84; H117 4.42 3.80 17.89; H118 6.07 3.67 18.50"}, "difference_spectrum": {"about": "r²SCAN+rVV10's harmonic spectrum of the moving groups alone, after the step less before, for a field along the normal, with Gaussian lines 20 cm⁻¹ wide at half height. These are its largest peaks above 1070 cm⁻¹ that come from the bands given, each as the km/mol of one line of the same height. A band that only shifts makes a loss beside a gain, though one of the two can be too low or too weak to be listed. Gases aren't included. Nor are any groups that were held, whose intensities can change by as much or more, as an adsorbate screens or turns them.", "peaks": [{"per_cm": 3814, "mostly": "O–H stretch of OH on Ga"}, {"per_cm": 3793, "mostly": "O–H stretch of OH on Ga"}, {"per_cm": 3688, "loss": 1.0, "mostly": "O–H stretch of weakly hydrogen-bonded OH on Ga"}, {"per_cm": 3092, "gain": 9.5, "mostly": "antisymmetric C–H stretch of CH₃ on Si"}, {"per_cm": 3009, "gain": 4.2, "mostly": "symmetric C–H stretch of CH₃ on Si"}, {"per_cm": 1448, "gain": 3.9, "mostly": "antisymmetric deformation of CH₃ on Si"}, {"per_cm": 1257, "gain": 24, "mostly": "umbrella of CH₃ on Si"}], "held_groups": "By PBEsol's forces in fields of ±0.1 V/Å, and with each bond as a local mode, the held bonds' stretches' summed normal intensity goes from 86 to 91 km/mol for 6 O–H."}, "run_times": ["r²SCAN+rVV10 relaxation in VASP, after a rough warm-up in PBEsol, 2 runs (105 to 117 atoms): 3,672 to 5,800 s each on 32 vCPUs (AMD EPYC, Intel Xeon).", "r²SCAN+rVV10 force constants and dipole derivatives by finite differences in VASP, after a rough warm-up in PBEsol, 10 runs (105 to 117 atoms): 2,681 to 9,984 s each on 32 vCPUs (AMD EPYC, Intel Xeon).", "rev-vdW-DF2 relaxation in VASP, after a rough warm-up in PBEsol, 2 runs (105 to 117 atoms): 3,815 to 6,753 s each on 16 vCPUs (AMD EPYC).", "rev-vdW-DF2 force constants and dipole derivatives by finite differences in VASP, after a rough warm-up in PBEsol, 8 runs (105 to 117 atoms): 1,832 to 12,459 s each on 16 vCPUs (AMD EPYC, Intel Xeon).", "PBEsol relaxation in VASP, after a rough warm-up in PBEsol, 2 runs (105 to 117 atoms): 1,062 to 2,578 s each on 16 vCPUs (AMD EPYC).", "PBEsol force constants and dipole derivatives by finite differences in VASP, after a rough warm-up in PBEsol, 8 runs (105 to 117 atoms): 888 to 7,363 s each on 16 vCPUs (AMD EPYC, Intel Xeon).", "PBEsol Born charges by perturbation theory in VASP, after a rough warm-up in PBEsol, 2 runs (105 to 117 atoms): 10,617 to 17,791 s each on 16 vCPUs (AMD EPYC).", "PBEsol forces in two fields along the normal in VASP, after a rough warm-up in PBEsol, 2 runs (105 to 117 atoms): 694 to 698 s each on 16 vCPUs (AMD EPYC)."]}